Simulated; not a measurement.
{"formula": "Te2SeO7", "space_group": "Pmn2_1", "property": "spin–orbit splittings at the band edges", "method": {"name": "r²SCAN with spin–orbit coupling", "program": "dft", "known_error": "In our tests on 11 semiconductors with no atom heavier than tellurium, r²SCAN's split-off energies were typically 5% under the measured ones (in Carrier and Wei, arXiv:cond-mat/0403409), while its gaps are usually too narrow, and its spin splittings have had only one test against measurement (Sakano et al., arXiv:1205.3005)."}, "notes": ["The bands, and so the gap, were made self-consistent with spin–orbit coupling, with no atom moved.", "Coordinates of k are in the reciprocal axes of the conventional cell.", "The remaining notes are on the crystal's structure and ground state.", "The gap in r²SCAN+rVV10 is typically 20 to 30% too narrow, by our tests."], "values": {"r²SCAN_gap_without_the_coupling_eV": 3.66, "r²SCAN_gap_with_the_coupling_eV": 3.61, "valence_top_at": "near k = (0.01, 0.5, 0)", "conduction_bottom_at": "near k = (0, 0.43, 0.45)", "valence_spin_splitting_meV": 1, "valence_spin_splitting_coefficient_α_eV_Å": 0.05, "conduction_spin_splitting_meV": 15}, "structure": {"cell": {"a": 8.576, "b": 7.372, "c": 4.768}, "sites": [["Te", "4b", 0.2062, 0.1709, 0], ["Se", "2a", 0, 0.4594, 0.4315], ["O", "2a", 0, 0.103, 0.1293], ["O", "2a", 0, 0.3027, 0.6792], ["O", "2a", 0, 0.6649, 0.5562], ["O", "4b", 0.1588, 0.431, 0.2363], ["O", "4b", 0.2146, 0.9166, 0.8469]], "relaxed_in": "r²SCAN+rVV10", "starting_structure": "a calculated one from the Open Quantum Materials Database"}, "ground_state": {"method": "r²SCAN+rVV10", "program": "dft", "energy_above_hull_meV_per_atom": 37, "magnetic_order": "none"}, "notes_on_the_results": {"notes": ["Without the coupling, neither edge is a threefold level that lies clear of the other bands, so no split-off energy is given.", "Spins at the valence edge: the band's two branches lie within 1 meV of each other. Near the zone-boundary point k = (0, 0.5, 0) they part by 2αk, with a linear coefficient α of 0.05 eV Å along [1 0 0] and next to nothing across it. The spins mix Rashba's pattern with Dresselhaus's. Their component along any one axis makes up at most 90% of their squared length, with each direction of k weighted by its splitting squared. By the same measure, Rashba's pattern makes up 80%.", "Spins at the conduction edge: the band's two branches lie 15 meV apart. The edge lies 0.085 Å⁻¹ from the zone-boundary point k = (0, 0.5, 0.5), where time reversal makes them meet, and 10 meV lower than the band there. At that point the level is fourfold, or nearly, so no one linear coefficient describes it. In the directions that were tried, a step of 0.004 Å⁻¹ parts the two levels nearest the gap as an α of up to 0.11 eV Å would, which doesn't count."]}, "run_times": {"this_property": ["r²SCAN single point, 2 runs (20 atoms): 15 s (45 k-points) and 31 s (144 k-points) on 4 vCPUs (AMD EPYC).", "r²SCAN single point with band energies, 2 runs (20 atoms, 45 k-points): 13 s (bands at 47 k-points) and 18 s (bands at 64 k-points) on 16 vCPUs (AMD EPYC).", "r²SCAN single point with band energies (20 atoms, 45 k-points, bands at 10 k-points): 21 s on 4 vCPUs (AMD EPYC).", "r²SCAN+SOC single point with band energies (20 atoms, 45 k-points, with a search for the band edges over many further k-points): 8.2 min on 16 vCPUs (AMD EPYC).", "Together these used 2.4 vCPU-hours."]}}